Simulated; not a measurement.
{"formula": "Ca2N", "space_group": "P-3m1", "property": "electric field gradients and quadrupole couplings", "method": {"name": "r²SCAN+rVV10", "program": "dft", "known_error": "In our tests on 74 crystals, 83 quadrupole couplings of various elements lay typically 10% from the measured ones, and within 25% four times in five, though small ones can be far off."}, "notes": ["The gradients are for atoms at rest. Vzz is the tensor's principal value of largest size. A coupling is the size of eQVzz/h, for the isotope's tabulated quadrupole moment Q (Stone, IAEA, INDC(NDS)-0833, 2021)."], "caution": "Some of these results are doubtful; see the notes after them.", "structure": {"cell": {"a": 3.578, "c": 6.429}, "sites": [["Ca", "2d", "1/3", "2/3", 0.1938], ["N", "1a", 0, 0, 0]], "relaxed_in": "r²SCAN+rVV10", "starting_structure": "a calculated one from the Alexandria database"}, "values": {"sites": {"Ca": {"Vzz_1e21_V_per_m2": 0.69, "asymmetry": 0.0, "isotope": "43Ca", "quadrupole_coupling_size_MHz": 0.68, "highest_NQR_line_MHz": 0.146}, "N": {"Vzz_1e21_V_per_m2": 1.31, "asymmetry": 0.0, "Vzz_axis": "along c", "isotope": "14N", "quadrupole_coupling_size_MHz": 0.649, "highest_NQR_line_MHz": 0.487}}}, "ground_state": {"method": "r²SCAN+rVV10", "program": "dft", "energy_above_hull_meV_per_atom": 0, "magnetic_order": "none"}, "notes_on_the_results": {"notes": ["By Löwdin's projections, N's p orbital along the axis of Vzz holds 1.44 electrons, and the two across it 1.46 each on average. These counts move charge from anions to cations, so they compare only between sites with like neighbours, and to about 0.03 electron. In our tests an imbalance of under 0.2 electron followed the gradient poorly.", "At Ca, a coarser mesh of k-points may change the gradient by up to a quarter, or by 0.04 × 10²¹ V/m² where it is small."]}, "run_times": {"this_property": ["r²SCAN+rVV10 single point with electric field gradients, 2 runs (3 atoms): 6 s (6,591 k-points) and 11 s (17,298 k-points) on 16 vCPUs (AMD EPYC).", "r²SCAN+rVV10 single point (3 atoms, 3,600 k-points): 12 s on 4 vCPUs (AMD EPYC).", "Together these used 5.3 vCPU-minutes."]}}